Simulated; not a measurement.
{"formula": "Ti2GeC", "space_group": "P6_3/mmc", "property": "sound speeds, the Debye temperature, and rough estimates of the thermal conductivity", "method": {"name": "Christoffel's equation for sound, starting from the crystal as relaxed in AM05", "program": "VASP 6.6.1", "run_in": "AM05", "by_quantity": ["Debye temperature, longitudinal speed of sound, transverse speed of sound: AM05, from the elastic constants"], "in_general": "The elastic constants, from strained cells in the ground state's own method, give the speeds and the Debye temperature. Cahill's model gives the conductivity of a glass, and Slack's formula a rough one for the crystal, with no scattering calculated and the anharmonicity guessed from Poisson's ratio. In our test on 51 measured crystals, with r²SCAN's elastic constants, Slack's was typically off by a factor of 2.6, either way. The ground state's own program gives the stresses. Our own scripts fit the elastic constants to them, and apply the published formulas."}, "values": {"longitudinal_sound_speed_of_a_polycrystal_in_km/s": 7.51, "shear_sound_speed_of_a_polycrystal_in_km/s": 4.51, "Debye_mean_of_the_sound_speeds_in_km/s": 4.98, "highest_sound_speed_in_any_direction_in_km/s": 7.68, "lowest_sound_speed_in_any_direction_in_km/s": 4.2, "acoustic_impedance_of_a_polycrystal_in_MRayl": 43.4, "Debye_temperature_from_the_elastic_constants_in_K": 631, "least_lattice_thermal_conductivity_at_300_K_by_Cahill's_model_in_W/(m_K)": 1.31, "lattice_thermal_conductivity_at_300_K_by_Slack's_formula_in_W/(m_K)": null}, "structure": {"cell": {"a": 3.048, "c": 12.881}, "sites": [["Ti", "4f", "1/3", "2/3", 0.5893], ["Ge", "2c", "1/3", "2/3", 0.25], ["C", "2a", 0, 0, 0]], "relaxed_in": "AM05", "starting_structure": "a calculated one from the Materials Project"}, "notes_on_the_results": {"notes": ["Sound, from the elastic constants by VASP's AM05: in a polycrystal 7.51 km/s lengthwise and 4.51 in shear, from a bulk modulus of 169 GPa, a shear modulus of 117 GPa and a density of 5.78 g/cm³. Its acoustic impedance is 43.4 MRayl.", "The three waves' speeds in km/s are 7.32, 4.79 and 4.44 along a; 7.35, 4.79 and 4.79 along c. Over all directions they range from 4.20 to 7.68.", "Debye temperature: 631 K, from a mean speed of 4.98 km/s, which is over the single crystal's directions and weights the slowest waves most.", "Cahill's model gives 1.31 W/(m K) at 300 K for the conductivity that its lattice would have as a glass, which is roughly the least that it could have.", "In AM05 it is a metal, whose electrons carry and scatter heat, so Slack's estimate is left out."]}, "run_times": {"this_calculation": ["The learned potential PET-OMat, finite-difference Hessian to precondition DFT's relaxation, 4 runs (8 atoms): 7 to 8 s each on 4 vCPUs (AMD EPYC), summing to 29 s.", "VASP, AM05 relaxation in a fixed cell for the elastic constants, 4 runs (8 atoms, 2,904 k-points): from 3.9 min (2 steps) to 68 min (3 steps) on 16 vCPUs, summing to 1.9 h.", "Together these used 31 vCPU-hours."]}}